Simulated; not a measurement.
{"material": "amorphous Si₇₅Na₁₄Ti₁₁ oxide", "family": "silicate glasses and oxynitrides", "design": {"base": "Si", "second": "Ti", "second_percent": 11, "third": "Na", "third_percent": 14, "fourth": null, "fourth_percent": 0, "nitrogen": 0}, "nominal_atomic_percent": {"Na": 5.02, "O": 64.16, "Si": 26.88, "Ti": 3.94}, "method": "One cell of this glass, which learned potentials quenched from the melt and DFT then relaxed. One cell's values scatter about the glass's. Springs kept the hot anions from pairing. So fast a quench leaves more disorder than a real glass has, and the composition may really crystallise or unmix. VASP then calculated the cells in r²SCAN+rVV10 at one k-point, without spin. A cell counts as relaxed if no force is over 0.15 eV/Å. A learned potential proposes how the ions follow a strain or a field, and directions in which it slides are pinned. That can leave one cell's modulus a fifth too high. The moduli are Voigt's averages, an upper bound. Neighbours are counted within 1.32 times the cation's usual distance to its three nearest anions, and their means are over the cations. The mean bond length averages each kind of bond's median. The formation energy is from the elements' crystals and molecules, whose runs had their own cutoff and k-meshes, with no correction. The electrons' responses are plain r²SCAN's. The spectrum is of independent electrons on a finer mesh, with the empty bands raised by HSE06's shift. Tauc's line is fitted where α is 30,000 to 100,000 per cm, and no gap is given where it ends well below the cells' lowest transitions. The index is at 633 nm, from ε∞ in a finite field, with that spectrum's dispersion.", "check_against_measurements": {"summary": "Against measurements on dense films and bulk glasses of oxides and oxynitrides, this method's mean error, and its root-mean-square error in a change, were: density 1% low and 5% (45 cases); Young's modulus 18% low and 21% (29 cases); index 1% high and 3% (34 cases); dielectric constant κ 3% low and 37% (76 cases); Tauc gap 13% low and 23% (31 cases, and 1 with no value). Over amorphous materials of all sorts, they were 1% high and 2% for 50 bond lengths, and 1% high and 13% for 53 coordination numbers. No formation energy or thermal conductivity was compared.", "properties": {"density": {"bar": "met", "least_change_taken_as_resolved": "12%"}, "Young's modulus": {"bar": "missed, with an error in a change of 21% (23% among films), against a bar of 11% and 64% for predicting no change", "least_change_taken_as_resolved": "26%"}, "refractive index": {"bar": "missed, with an error in a change of 4.1% among films, against a bar of 3.5% and 19% for predicting no change", "least_change_taken_as_resolved": "7%"}, "dielectric constant κ": {"bar": "missed, with an error in a change of 37% (45% among films), against a bar of 15% and 90% for predicting no change", "least_change_taken_as_resolved": "57%"}, "Tauc gap": {"bar": "missed, with an error in a change of 23%, against a bar of 9% and 39% for predicting no change", "least_change_taken_as_resolved": "26%"}, "mean bond length": {"bar": "missed, with an error in a change of 2.7% among films, against a bar of 2% and 22% for predicting no change", "least_change_taken_as_resolved": "4%"}, "mean coordination number": {"bar": "missed, with an error in a change of 13% (15% among films), against a bar of 10% and 69% for predicting no change", "least_change_taken_as_resolved": "17%"}}}, "atoms_in_the_cell": {"Na": 6, "O": 65, "Si": 27, "Ti": 4}, "density_g_per_cm3": 2.428, "youngs_modulus_gpa": 62.16, "mean_coordination": 4.405, "mean_bond_length_angstrom": 1.856, "formation_energy_ev_per_atom": -2.939, "bulk_modulus_gpa": 31.594, "shear_modulus_gpa": 26.517, "failures": [], "structure_from_the_learned_potential": {"cubic_cell_side_angstrom": 11.387, "positions_angstrom": {"Na": [[2.706, 10.573, 10.166], [9.847, 8.804, 8.215], [4.252, 8.743, 1.743], [9.109, 10.216, 4.575], [7.1, 3.163, 0.116], [6.313, 8.578, 10.822]], "O": [[9.795, 3.899, 8.433], [2.038, 0.085, 4.029], [9.502, 10.545, 6.708], [6.507, 2.509, 3.82], [0.622, 10.318, 8.185], [5.57, 0.629, 7.746], [2.37, 7.97, 0.285], [3.11, 2.477, 2.142], [10.809, 2.999, 4.852], [4.22, 6.67, 4.632], [4.688, 10.477, 11.068], [4.605, 8.019, 8.971], [10.344, 0.428, 1.033], [6.396, 8.919, 1.877], [8.23, 1.998, 1.792], [8.967, 1.861, 6.59], [4.676, 6.282, 2.119], [7.177, 2.85, 8.432], [3.053, 5.227, 6.654], [5.014, 4.802, 8.323], [11.138, 10.455, 3.154], [6.938, 5.586, 0.801], [4.011, 4.3, 3.739], [0.56, 7.114, 2.087], [10.551, 5.136, 3.265], [9.3, 6.939, 1.828], [11.38, 9.365, 0.785], [10.59, 7.541, 4.264], [9.728, 2.634, 11.204], [8.357, 7.581, 10.488], [1.492, 0.843, 6.546], [8.376, 3.842, 4.969], [1.428, 3.945, 3.445], [5.171, 1.425, 1.021], [4.822, 4.034, 0.697], [10.787, 2.704, 2.255], [2.007, 9.317, 2.441], [10.429, 5.563, 11.054], [3.151, 2.338, 10.922], [3.993, 0.129, 5.753], [5.946, 4.209, 5.98], [0.824, 3.451, 10.137], [2.751, 5.738, 9.276], [7.027, 11.307, 3.061], [6.419, 5.216, 3.731], [8.105, 0.413, 8.554], [4.709, 6.565, 11.057], [2.903, 2.325, 4.866], [0.308, 7.898, 6.877], [8.876, 1.338, 4.147], [1.936, 8.287, 9.187], [3.259, 10.324, 7.89], [5.746, 6.84, 6.848], [1.603, 6.65, 4.986], [1.708, 1.086, 9.208], [3.314, 7.858, 6.685], [7.602, 5.291, 7.716], [8.236, 4.594, 10.214], [7.143, 11.044, 0.479], [6.159, 1.282, 10.158], [1.18, 9.232, 4.981], [10.698, 1.087, 8.185], [8.931, 9.859, 2.038], [5.452, 9.497, 6.873], [2.86, 3.259, 8.443]], "Si": [[9.796, 1.94, 1.235], [10.523, 6.681, 2.795], [6.086, 5.279, 7.205], [2.09, 2.592, 9.72], [4.581, 10.879, 7.126], [3.403, 4.741, 8.176], [7.568, 1.432, 3.18], [6.757, 1.296, 8.667], [2.595, 0.837, 5.359], [8.209, 4.123, 8.676], [4.862, 5.642, 3.57], [4.856, 8.08, 7.388], [10.42, 10.348, 1.676], [9.33, 0.525, 7.465], [4.061, 2.594, 0.844], [7.314, 10.167, 1.856], [0.454, 7.775, 5.276], [1.205, 8.366, 1.314], [5.705, 0.254, 11.354], [3.03, 6.532, 5.712], [2.852, 3.227, 3.541], [9.306, 2.525, 5.196], [1.264, 10.135, 3.639], [6.802, 3.918, 4.629], [5.36, 5.604, 0.783], [0.79, 0.524, 7.984], [11.234, 3.706, 3.439]], "Ti": [[8.649, 6.257, 0.097], [3.285, 7.243, 10.105], [1.762, 9.015, 7.66], [10.428, 4.029, 10.199]]}}, "structure_relaxed_by_dft": {"cubic_cell_side_angstrom": 11.332, "positions_angstrom": {"Na": [[2.612, 10.492, 10.165], [9.81, 8.714, 8.278], [4.211, 8.757, 1.739], [9.07, 10.13, 4.533], [7.089, 3.139, 0.057], [6.28, 8.519, 10.742]], "O": [[9.801, 3.924, 8.369], [1.948, 0.138, 4.022], [9.497, 10.459, 6.668], [6.453, 2.498, 3.754], [0.602, 10.256, 8.265], [5.513, 0.676, 7.674], [2.409, 7.908, 0.325], [3.171, 2.442, 2.197], [10.769, 2.943, 4.786], [4.194, 6.706, 4.601], [4.61, 10.42, 11.042], [4.596, 8.004, 8.939], [10.303, 0.403, 0.961], [6.363, 8.801, 1.86], [8.174, 1.946, 1.729], [8.941, 1.826, 6.544], [4.651, 6.278, 2.088], [7.188, 2.843, 8.406], [3.071, 5.198, 6.616], [5.025, 4.783, 8.297], [11.054, 10.389, 3.119], [6.956, 5.581, 0.812], [3.972, 4.332, 3.763], [0.571, 7.064, 2.114], [10.456, 5.105, 3.25], [9.265, 6.949, 1.808], [0.014, 9.291, 0.758], [10.505, 7.512, 4.267], [9.66, 2.623, 11.084], [8.369, 7.595, 10.403], [1.433, 0.826, 6.562], [8.336, 3.799, 4.918], [1.41, 3.945, 3.345], [5.211, 1.407, 1.036], [4.865, 4.005, 0.729], [10.713, 2.691, 2.185], [2.0, 9.285, 2.449], [10.412, 5.557, 11.024], [3.172, 2.33, 10.913], [3.921, 0.142, 5.712], [5.918, 4.179, 5.942], [0.867, 3.471, 10.124], [2.743, 5.701, 9.23], [6.955, 11.219, 3.005], [6.391, 5.217, 3.707], [8.028, 0.368, 8.481], [4.741, 6.501, 10.958], [2.812, 2.372, 4.9], [0.295, 7.87, 6.884], [8.805, 1.297, 4.098], [1.924, 8.229, 9.189], [3.225, 10.28, 7.87], [5.712, 6.821, 6.803], [1.571, 6.614, 4.98], [1.688, 1.084, 9.223], [3.276, 7.832, 6.674], [7.599, 5.28, 7.636], [8.216, 4.627, 10.143], [7.101, 10.917, 0.424], [6.11, 1.259, 10.092], [1.151, 9.197, 4.973], [10.603, 1.068, 8.219], [8.883, 9.785, 1.994], [5.415, 9.477, 6.819], [2.889, 3.217, 8.415]], "Si": [[9.736, 1.91, 1.166], [10.461, 6.656, 2.801], [6.071, 5.263, 7.154], [2.119, 2.581, 9.708], [4.53, 10.851, 7.081], [3.412, 4.708, 8.138], [7.5, 1.4, 3.121], [6.714, 1.296, 8.604], [2.52, 0.867, 5.359], [8.209, 4.131, 8.612], [4.835, 5.663, 3.551], [4.825, 8.062, 7.351], [10.366, 10.275, 1.629], [9.282, 0.488, 7.428], [4.093, 2.574, 0.884], [7.265, 10.064, 1.82], [0.426, 7.741, 5.281], [1.223, 8.307, 1.328], [5.668, 0.23, 11.289], [3.01, 6.513, 5.685], [2.832, 3.242, 3.551], [9.264, 2.48, 5.142], [1.233, 10.103, 3.634], [6.762, 3.897, 4.578], [5.376, 5.585, 0.784], [0.755, 0.514, 8.014], [11.166, 3.682, 3.38]], "Ti": [[8.639, 6.267, 0.084], [3.289, 7.197, 10.069], [1.732, 8.975, 7.667], [10.424, 4.032, 10.142]]}}, "run_times": ["melt and quench on the learned potential PET-MAD-S 1.6 (with VASP's single points, to correct its pressure), 6 runs (99 to 102 atoms): 6,719 to 8,616 s each on 4 vCPUs (AMD EPYC).", "r²SCAN+rVV10 relaxation in VASP, 6 runs (99 to 102 atoms): 888 to 2,332 s each on 16 vCPUs (AMD EPYC, Intel Xeon).", "r²SCAN response to a field in VASP, 4 runs (99 to 102 atoms): 1,654 to 2,892 s each on 16 vCPUs (AMD EPYC).", "r²SCAN response to a field in VASP (again, by damped steps, as the Born charges had missed their sum rule), 3 runs (99 to 102 atoms): 1,359 to 2,793 s each on 16 vCPUs (AMD EPYC, Intel Xeon).", "r²SCAN+rVV10 force constants in VASP, 4 runs (99 to 102 atoms): 1,002 to 2,039 s each on 16 vCPUs (AMD EPYC, Intel Xeon).", "r²SCAN+rVV10 elastic constants in VASP, 6 runs (99 to 102 atoms): 1,692 to 3,049 s each on 16 vCPUs (AMD EPYC, Intel Xeon).", "HSE06 levels in VASP, 4 runs (99 to 102 atoms): 157 to 236 s each on 16 vCPUs (AMD EPYC, Intel Xeon).", "r²SCAN optical spectrum in VASP, 4 runs (99 to 102 atoms): 558 to 905 s each on 16 vCPUs (AMD EPYC, Intel Xeon)."]}